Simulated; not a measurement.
{"formula": "CoTi3Te6", "space_group": "R-3", "property": "band gap", "method": {"name": "HSE06, without phonons or spin–orbit coupling", "program": "dft", "known_error": "In our tests HSE06 left no gap in two magnets that are measured to have one of about 1 eV or more."}, "notes": ["The calculation keeps the crystal's symmetry, so it could miss a gap that needs orbitals or charges to order, or atoms to pair.", "The remaining notes are on the crystal's structure and ground state.", "r²SCAN can give a metal moments that are too large, or that the real one lacks, and can choose the wrong order.", "r²SCAN puts the magnetic metals Cr, Fe and Co too low in energy beside many of their compounds, so this crystal's energy above the hull may be too high."], "caution": "The crystal's structure or ground state is in some doubt; see the notes after the results.", "structure": {"cell": {"a": 6.688, "c": 19.173}, "sites": [["Co", "3a", 0, 0, 0], ["Ti", "3b", 0, 0, 0.5], ["Ti", "6c", 0, 0, 0.164], ["Te", "18f", 0.0046, 0.3343, 0.413]], "relaxed_in": "r²SCAN", "starting_structure": "a guess, made by putting other elements into a known structure and scaling its cell"}, "values": {"band_gap_eV": 0.0}, "ground_state": {"method": "r²SCAN", "program": "dft", "energy_above_hull_meV_per_atom": 51, "band_gap_eV": 0.0, "band_gap_with_spin_orbit_eV": 0.0, "magnetic_order": "ferrimagnetic"}, "notes_on_the_results": {"notes": ["Neither spin has a gap at the Fermi level in HSE06.", "The remaining notes are on the crystal's structure and ground state.", "In its magnetic order, a distortion shifts atoms by up to 0.03 Å, which is averaged out in the structure that is given."]}, "run_times": {"this_property": ["HSE06 single point with band energies, 2 runs (20 atoms, 32 k-points, bands at 5 k-points, spin-polarised): 6.8 to 6.9 min each on 32 vCPUs (AMD EPYC).", "PBEsol+U single point, 6 runs (20 atoms, 8 k-points, spin-polarised): 14 to 28 s each on 4 vCPUs (AMD EPYC), summing to 2.1 min.", "PBEsol+U search for the lowest filling of the orbitals (20 atoms, 8 k-points, spin-polarised, light settings): 10 min on 4 vCPUs (AMD EPYC).", "Together these used 8.2 vCPU-hours."]}}